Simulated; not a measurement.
{"formula": "TiVAl2", "space_group": "P4/mmm", "property": "electric field gradients and quadrupole couplings", "method": {"name": "r²SCAN", "program": "dft", "known_error": "In our tests on 74 crystals, none a known magnet or with a U, 83 quadrupole couplings lay typically 10% from the measured ones, but small ones can be far off, and in four salts with nearly degenerate d orbitals Fe's Mössbauer splittings were mostly 1.6 to 3 times too large."}, "notes": ["The gradients are for atoms at rest. Vzz is the tensor's principal value of largest size. A coupling is the size of eQVzz/h, for the isotope's tabulated quadrupole moment Q (Stone, IAEA, INDC(NDS)-0833, 2021).", "The gradients are those of the magnetic state, whose order, uneven filling of the orbitals or slight distortion can give a site a gradient or an asymmetry that the structure's symmetry forbids. Where it makes a site's atoms differ, the largest is given. An NQR line leaves out the hyperfine field of that order, which would split it."], "caution": "Some of these results are doubtful; see the notes after them.", "structure": {"cell": {"a": 2.781, "c": 7.956}, "sites": [["Ti", "1a", 0, 0, 0], ["V", "1b", 0, 0, 0.5], ["Al", "2h", 0.5, 0.5, 0.2563]], "relaxed_in": "r²SCAN", "starting_structure": "a calculated one from the Materials Project"}, "values": {"sites": {"Ti": {"Vzz_1e21_V_per_m2": 3.32, "asymmetry": 0.0, "isotope": "49Ti", "quadrupole_coupling_size_MHz": 19.8, "highest_NQR_line_MHz": 4.24}, "V": {"Vzz_1e21_V_per_m2": 1.04, "asymmetry": 0.0, "isotope": "51V", "quadrupole_coupling_size_MHz": 1.31, "highest_NQR_line_MHz": 0.28}, "Al": {"Vzz_1e21_V_per_m2": -2.08, "asymmetry": 0.0, "Vzz_axis": "along c", "isotope": "27Al", "quadrupole_coupling_size_MHz": 7.37, "highest_NQR_line_MHz": 2.21}}}, "ground_state": {"method": "r²SCAN", "program": "dft", "energy_above_hull_meV_per_atom": 28, "magnetic_order": "antiferromagnetic"}, "notes_on_the_results": {"notes": ["By Löwdin's projections, Al's p orbital along the axis of Vzz holds 0.98 electrons, and the two across it 0.77 each on average. These counts move charge from anions to cations, so they compare only between sites with like neighbours, and to about 0.03 electron. In our tests such counts followed large changes of a gradient, but not always those of about 10%.", "At Ti and V, a coarser mesh of k-points may change the gradient by up to a quarter, or by 0.04 × 10²¹ V/m² where it is small.", "The remaining notes are on the crystal's structure and ground state.", "Only some starts reach its moments, and DFT often gives such a metal moments that the real one lacks, so this one's may not be real."]}, "run_times": {"this_property": ["r²SCAN single point with electric field gradients, 2 runs (8 atoms, spin-polarised): 24 s (1,536 k-points) and 42 s (3,150 k-points) on 16 vCPUs (AMD EPYC).", "r²SCAN single point (8 atoms, 810 k-points, spin-polarised): 55 s on 4 vCPUs (AMD EPYC).", "Together these used 21 vCPU-minutes."]}}